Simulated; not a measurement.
{"series": "Exchange of NHSiMe3 in SiMe3(NHSiMe3) with a co-reactant, in the gas", "what_changes": "the co-reactant", "about": "These values are gathered from the members' own records, and the series may have further members that aren't given here. A pair of members is compared in the methods that have both. The methods disagree on it if two put it in opposite orders, each by more than any stated margin, and it's otherwise too close to tell if one is within that margin. Signs are counted likewise. A percentage is null where the mean size is within the margin. Agreement between methods doesn't show that they're right.", "quantities": [{"quantity": "the reaction's enthalpy at 298 K, in kJ/mol", "methods_and_checks": ["Single points, in Gaussian bases, on PBE0-D3(BJ) structures, with shared vibrational and spin–orbit terms. CCSD(T) is in a triple-zeta basis, with MP2's correction to quadruple zeta. A member may never have been made. The check that follows covers only the members that are marked as within it. On 30 measured exchange enthalpies (nearly all the mean, per ligand, of replacing all of a centre's halides, methyls or hydrides with HF or water), ωB97M-V is off by a mean of 5 kJ/mol (11%), and passes the marks that were set beforehand."], "members": [{"member": "HF, which leaves F on the centre and gives H–NHSiMe3", "ωB97M-V": -79.9, "PBE0-D3(BJ)": -73.8, "r²SCAN-D4": -85.1, "ωB97M(2)": -79.0, "CCSD(T)": -76.6}, {"member": "NH3, which leaves NH2 on the centre and gives H–NHSiMe3", "ωB97M-V": 16.5, "PBE0-D3(BJ)": 17.7, "r²SCAN-D4": 15.5, "ωB97M(2)": 16.5, "CCSD(T)": 18.3}, {"member": "H2O, which leaves OH on the centre and gives H–NHSiMe3", "ωB97M-V": -29.4, "PBE0-D3(BJ)": -25.5, "r²SCAN-D4": -33.0, "ωB97M(2)": -29.4, "CCSD(T)": -27.5}], "agreement": {"margin": 4.0, "all methods": {"on_each_member's_sign": {"agree": 3, "disagree": 0}, "on_each_pair's_order": {"agree": 3, "disagree": 0}}, "PBE0-D3(BJ) against ωB97M-V": {"on_each_member's_sign": {"agree": 3, "disagree": 0}, "on_each_pair's_order": {"agree": 3, "disagree": 0}, "mean_difference": 3.73, "mean_absolute_difference_as_percent_of_the_mean_size": 8.9, "mean_absolute_difference_in_changes_between_members_as_percent_of_their_mean_size": 5.1}, "r²SCAN-D4 against ωB97M-V": {"on_each_member's_sign": {"agree": 3, "disagree": 0}, "on_each_pair's_order": {"agree": 3, "disagree": 0}, "mean_difference": -3.27, "mean_absolute_difference_as_percent_of_the_mean_size": 7.8, "mean_absolute_difference_in_changes_between_members_as_percent_of_their_mean_size": 4.4}, "ωB97M(2) against ωB97M-V": {"on_each_member's_sign": {"agree": 3, "disagree": 0}, "on_each_pair's_order": {"agree": 3, "disagree": 0}, "mean_difference": 0.3, "mean_absolute_difference_as_percent_of_the_mean_size": 0.7, "mean_absolute_difference_in_changes_between_members_as_percent_of_their_mean_size": 0.9}, "CCSD(T) against ωB97M-V": {"on_each_member's_sign": {"agree": 3, "disagree": 0}, "on_each_pair's_order": {"agree": 3, "disagree": 0}, "mean_difference": 2.33, "mean_absolute_difference_as_percent_of_the_mean_size": 5.6, "mean_absolute_difference_in_changes_between_members_as_percent_of_their_mean_size": 1.6}}}, {"quantity": "the saddle point's enthalpy over the separate reactants at 298 K, in kJ/mol", "methods_and_checks": ["Single points, in Gaussian bases, on PBE0-D3(BJ) structures, with shared vibrational and spin–orbit terms. CCSD(T) is in a triple-zeta basis, with MP2's correction to quadruple zeta. A member may never have been made. The check that follows covers only the members that are marked as within it. A check on 9 measured activation energies (of β-hydride elimination from alkyls of B, Al and Ga, and of the decay of SiH4, Si2H6 and GeH4) missed its marks, as only 5 gave a saddle in PBE0. With ωB97M-V added for such saddles, 9 of the same cases give one, and ωB97M-V is off by a mean of 10 kJ/mol (6.3%), and most on Si2H6, whose saddle lies under its products. Its changes between like molecules are 83% off, and too few are clear for a verdict. Any complex of the two reactants isn't calculated here. Where a Lewis acid meets a base such as NH3 or H2O, the barrier from their complex can be higher by 100 kJ/mol or more."], "members": [{"member": "HF, which leaves F on the centre and gives H–NHSiMe3", "ωB97M-V": 41.3, "PBE0-D3(BJ)": 40.6, "r²SCAN-D4": 33.4, "ωB97M(2)": 46.4, "CCSD(T)": 53.6}, {"member": "NH3, which leaves NH2 on the centre and gives H–NHSiMe3", "ωB97M-V": 164.0, "PBE0-D3(BJ)": 152.8, "r²SCAN-D4": 152.2, "ωB97M(2)": 166.5, "CCSD(T)": 165.7}, {"member": "H2O, which leaves OH on the centre and gives H–NHSiMe3", "ωB97M-V": 109.8, "PBE0-D3(BJ)": 104.1, "r²SCAN-D4": 99.5, "ωB97M(2)": 113.5, "CCSD(T)": 115.8}], "agreement": {"margin": 4.0, "all methods": {"on_each_member's_sign": {"agree": 3, "disagree": 0}, "on_each_pair's_order": {"agree": 3, "disagree": 0}}, "PBE0-D3(BJ) against ωB97M-V": {"on_each_member's_sign": {"agree": 3, "disagree": 0}, "on_each_pair's_order": {"agree": 3, "disagree": 0}, "mean_difference": -5.87, "mean_absolute_difference_as_percent_of_the_mean_size": 5.6, "mean_absolute_difference_in_changes_between_members_as_percent_of_their_mean_size": 8.6}, "r²SCAN-D4 against ωB97M-V": {"on_each_member's_sign": {"agree": 3, "disagree": 0}, "on_each_pair's_order": {"agree": 3, "disagree": 0}, "mean_difference": -10.0, "mean_absolute_difference_as_percent_of_the_mean_size": 9.5, "mean_absolute_difference_in_changes_between_members_as_percent_of_their_mean_size": 3.2}, "ωB97M(2) against ωB97M-V": {"on_each_member's_sign": {"agree": 3, "disagree": 0}, "on_each_pair's_order": {"agree": 3, "disagree": 0}, "mean_difference": 3.77, "mean_absolute_difference_as_percent_of_the_mean_size": 3.6, "mean_absolute_difference_in_changes_between_members_as_percent_of_their_mean_size": 2.1}, "CCSD(T) against ωB97M-V": {"on_each_member's_sign": {"agree": 3, "disagree": 0}, "on_each_pair's_order": {"agree": 3, "disagree": 0}, "mean_difference": 6.67, "mean_absolute_difference_as_percent_of_the_mean_size": 6.3, "mean_absolute_difference_in_changes_between_members_as_percent_of_their_mean_size": 8.6}}}]}